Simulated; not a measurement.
{"formula": "Na2AlUS5", "space_group": "Cmc2_1", "property": "orbital make-up of the electronic states", "method": {"name": "r²SCAN, with Löwdin's projections of the states", "program": "our DFT code", "known_error": "In our tests on 61 crystals, our DFT code and VASP agreed within 0.05 eV on a centre and 1 point on a share nine times in ten, but another choice of orbitals often changes a share by 10 to 60% of itself, and typically moves a centre by 0.1 eV, or by 0.3 for an early metal's d and 0.7 for a metal's p."}, "notes": ["Our DFT code projects the states on free atoms' orbitals, made orthogonal by Löwdin's method, and our own script averages over energy, so counts and shares are approximate.", "A shell's centre is the mean energy of the middle 80% of its filled states, over all its element's atoms, and its marks are the means around their 10% and 90% points. Its count includes its share of the bonds, so a formally empty shell has one too.", "Energies are from the valence-band top, and states are counted down to −12 eV, or −17 for Al 3p, U 6d and S 3p. A shell may have gaps between its marks, so its centre is a mean and needn't be a level. Weight in a distant band can pull a mark far out, and the centre too.", "In reality the 5f states of U are much changed by spin–orbit coupling and by correlation, which are left out, so their figures are only a rough guide.", "The shares of the highest filled and the lowest empty state are means over any states that are degenerate with them. Those within 0.3 eV can differ, since a flatter band nearby can outweigh that state.", "The rest of the states lies in shells that aren't named, such as most elements' outer s, or in no orbital, as between the atoms. Most metals' empty p shells aren't projected on, so their neighbours' counts and shares take in part of that weight.", "The d shell of U is wide enough to take in part of the neighbours' states, so its weight in the filled states can be too high.", "The remaining notes are on the crystal's structure and ground state.", "A partly filled 5f shell has several states in r²SCAN, and a calculation can end in one that is up to 0.1 eV per atom above the lowest, with another gap and another ranking of the magnetic orders.", "The ground state's moments on uranium are the spins alone, without the orbital moments that spin–orbit coupling brings. The real moments on uranium, and their order, may be quite different, or they may vanish.", "r²SCAN puts the filled 5f levels of uranium too high and the empty ones too low, so the real gap may be much wider than r²SCAN's.", "With spin–orbit coupling a gap in r²SCAN is usually too narrow, so it needn't be nearer the real one than the gap without.", "r²SCAN can choose the wrong magnetic order, or give one to a crystal that really has none."], "values": {"filled_shells": {"Al 3p": {"electrons_per_atom": 1.6, "centre_eV": null, "lower_mark_eV": null, "upper_mark_eV": -1.8}, "U 6d": {"electrons_per_atom": 2.6, "centre_eV": null, "lower_mark_eV": null, "upper_mark_eV": -1.6}, "U 5f": {"electrons_per_atom": 2.8, "centre_eV": -1.04, "lower_mark_eV": -2.5, "upper_mark_eV": -0.2}, "S 3p": {"electrons_per_atom": 4.6, "centre_eV": -2.05, "lower_mark_eV": -3.9, "upper_mark_eV": -0.7}}, "shares_within_0.3_eV_of_the_valence_band_top_percent": {"U 5f": 63, "S 3p": 34, "Al 3p": 1, "the rest": 1}, "shares_within_0.3_eV_of_the_conduction_band_bottom_percent": {"U 5f": 85, "S 3p": 9, "U 6d": 3, "the rest": 3}, "shares_of_the_highest_filled_state_percent": {"S 3p": 96, "Al 3p": 2, "U 5f": 1, "the rest": 1}, "shares_of_the_lowest_empty_state_percent": {"U 5f": 80, "S 3p": 9, "U 6d": 8, "the rest": 3}}, "structure": {"cell": {"a": 3.934, "b": 16.875, "c": 13.096}, "sites": [["Na", "4a", 0, 0.0811, 0], ["Na", "4a", 0, 0.105, 0.3184], ["Al", "4a", 0, 0.428, 0.2413], ["U", "4a", 0, 0.2251, 0.6236], ["S", "4a", 0, 0.063, 0.6411], ["S", "4a", 0, 0.279, 0.9934], ["S", "4a", 0, 0.2918, 0.2633], ["S", "4a", 0, 0.3689, 0.6501], ["S", "4a", 0, 0.4943, 0.3806]], "relaxed_in": "r²SCAN", "starting_structure": "a calculated one from the Alexandria database"}, "ground_state": {"method": "r²SCAN", "program": "our DFT code", "energy_above_hull_meV_per_atom": 89, "magnetic_order": "antiferromagnetic"}, "notes_on_the_results": {"notes": ["Part of Al 3p lies far down, among the s bands, which pull its lower mark down to −12.7 eV, and can pull its centre too, which comes out at −6.10 eV, so neither is given as a value.", "Part of U 6d lies far down, among the s bands, which pull its lower mark down to −12.3 eV, and can pull its centre too, which comes out at −4.42 eV, so neither is given as a value."]}, "run_times": {"this_property": ["Our DFT code, r²SCAN single point with density of states (36 atoms, 48 k-points, 280-point k-mesh for the density of states, spin-polarised): 7.8 min on 16 vCPUs (Intel Xeon)."]}}